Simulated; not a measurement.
{"formula": "Sm2Mn3Sb4S12", "space_group": "P-1", "property": "relaxed structure and ground state", "method": {"name": "vdW-DF3-opt2", "program": "VASP 6.6.1", "in_general": "The crystal is relaxed with density functional theory in VASP, a plane-wave PAW code, using vdW-DF3-opt2, a nonlocal van der Waals functional, with spin. DFT starts from a learned potential's guess (PET-MAD or PET-OMat) where that lies near the starting structure, and from the starting structure too where the guess goes far. A few collinear magnetic orders are tried wherever a moment survives, and the relaxation keeps the starting symmetry unless such an order lowers it. All this is at 0 K, for perfectly ordered crystals, without zero-point energy, spin–orbit coupling or a Hubbard U. VASP gives the energies, forces and stresses, and our own optimiser moves the atoms and the cell, with the stress corrected for the finite cutoff.", "caveats": ["Sm's empty 4f level may really lie below the conduction band, and narrow the gap.", "Holding 4f in the core can leave false steps in formation energy against La and Lu, which keep it in the valence. We haven't measured them in vdW-DF3-opt2. A frozen 4f shell overstates the lanthanides' contraction. In our r²SCAN tests against measured cells, insulators' volumes were typically 2% too large with Pr or Nd and 1 to 2% too small with Dy to Tm, against 0.5% too large with Y, La or Lu.", "This functional's exchange is a GGA's, which makes a magnetic insulator's gap far too narrow, or closes it. In our test rev-vdW-DF2 gave NiCl₂ 1.0 eV, where HSE06 gave 4.2.", "Our PAW files hold the 4f electrons of Sm in the core, as those of a trivalent ion, so its 4f moments and levels are left out unless a method treats that shell by name."]}, "notes": ["Sm is calculated as trivalent, with its 4f electrons held in the core, so their moment and levels are left out.", "This functional's exchange is a GGA's, which makes a magnetic insulator's gap far too narrow, or closes it. In our test rev-vdW-DF2 gave NiCl₂ 1.0 eV, where HSE06 gave 4.2."], "values": {"volume_Å3_per_atom": 21.3, "density_g_per_cm3": 4.96, "formation_energy_eV_per_atom": -0.853, "band_gap_eV": 0.67, "least_direct_gap_eV": 0.84, "magnetic_order_without_4f_moments": "antiferromagnetic", "net_spin_moment_without_4f_moments_μB_per_formula_unit": 0.0, "largest_atomic_spin_moment_without_4f_moments_μB": 3.99}, "structure": {"cell": {"a": 3.851, "b": 10.053, "c": 11.936, "alpha": 93.07, "beta": 98.69, "gamma": 100.74}, "sites": [["Sm", "2i", 0.1104, 0.3422, 0.8617], ["Mn", "1a", 0, 0, 0], ["Mn", "2i", 0.2394, 0.9913, 0.3846], ["Sb", "2i", 0.2806, 0.7357, 0.814], ["Sb", "2i", 0.4735, 0.3373, 0.5454], ["S", "2i", 0.0785, 0.4757, 0.6507], ["S", "2i", 0.1352, 0.0783, 0.1984], ["S", "2i", 0.1816, 0.8626, 0.5483], ["S", "2i", 0.2686, 0.443, 0.1024], ["S", "2i", 0.4185, 0.8211, 0.0239], ["S", "2i", 0.4723, 0.1951, 0.7101]], "relaxed_in": "vdW-DF3-opt2", "starting_structure": "a measured one from the Crystallography Open Database", "before_relaxation": {"space_group": "C2/m", "cell": {"a": 19.878, "b": 3.903, "c": 14.875, "beta": 126.63}, "sites": [["Sm", "4i", 0.24, 0, 0.1333], ["Mn", "2a", 0, 0, 0], ["Mn", "4i", 0.1987, 0, 0.3779], ["Sb", "4i", 0.1056, 0, 0.551], ["Sb", "4i", 0.4627, 0, 0.1893], ["S", "4i", 0.0561, 0, 0.1966], ["S", "4i", 0.1702, 0, 0.8946], ["S", "4i", 0.2549, 0, 0.7081], ["S", "4i", 0.348, 0, 0.5503], ["S", "4i", 0.3959, 0, 0.9754], ["S", "4i", 0.4107, 0, 0.346]]}}, "measured": ["Measured at an unlisted temperature, in space group C2/m: a = 19.878 Å, b = 3.903 Å, c = 14.875 Å and β = 126.63° (Zhao et al., Inorganic Chemistry, 2010; COD 4316011). The relaxed volume is 3.4% smaller. The relaxed crystal is less symmetric than the measured one: its cell's shape differs by strains of up to 0.8%, and its atoms are displaced by up to 0.24 Å."], "notes_on_the_results": {"notes": ["Relaxed Sm₂Mn₃Sb₄S₁₂: space group P-1, 21 atoms in the primitive cell, 21.30 Å³ per atom, 4.96 g/cm³", "The crystal began in space group C2/m with 21 atoms in the primitive cell, and lost some of that symmetry.", "Neighbours: Sm has 8 S at 2.87 to 2.94 Å. Mn1 has 6 S (2 at 2.40, 2 at 2.63 and 2 at 2.66 Å) [MnS₆ octahedron, uneven bonds, angles 86 to 94°]. Mn2 has 6 S (5 at 2.42 to 2.64 and 1 at 3.04 Å) [MnS₆ octahedron, uneven bonds, angles 81 to 101°]. Sb1 has 6 S at 2.55 to 3.08 Å [1 more S at 3.48 Å]. Sb2 has 5 S at 2.49 to 2.94 Å [1 more S at 3.53 Å]. S1 has 3 Sb (1 at 2.58, 1 at 2.65 and 1 at 3.08 Å) and 1 Sm at 2.91 Å. S2 has 2 Mn at 2.40 and 2.44 Å and 2 Sb at 2.67 Å. S3 has 3 Mn (1 at 2.42, 1 at 2.43 and 1 at 2.57 Å) and 2 Sb at 2.87 and 2.94 Å. S4 has 2 Sb at 2.84 and 2.85 Å and 3 Sm (2 at 2.87 and 1 at 2.93 Å). S5 has 1 Sb at 2.55 Å, 2 Mn at 2.63 and 2.66 Å and 2 Sm at 2.91 and 2.92 Å. S6 has 1 Sb at 2.49 Å, 2 Mn at 2.64 and 3.04 Å and 2 Sm at 2.92 and 2.94 Å. The shortest Mn–Mn distance is 3.13 Å, Sb–Sb 3.48 Å, Mn–Sb 3.77 Å, Sm–Sm 3.85 Å, Sm–Mn 3.88 Å and Sm–Sb 3.97 Å.", "Formation energy: −0.853 eV per atom, from rhombohedral Sm (space group R-3m), antiferromagnetic fcc Mn (space group Fm-3m, not its usual form), rhombohedral Sb (space group R-3m) and orthorhombic S₈ (space group Fddd).", "Holding 4f in the core can leave false steps in formation energy against La and Lu, which keep it in the valence. We haven't measured them in vdW-DF3-opt2. A frozen 4f shell overstates the lanthanides' contraction. In our r²SCAN tests against measured cells, insulators' volumes were typically 2% too large with Pr or Nd and 1 to 2% too small with Dy to Tm, against 0.5% too large with Y, La or Lu. Sm's empty 4f level may really lie below the conduction band, and narrow the gap.", "Magnetism: antiferromagnetic, with no net moment. Spins are opposed in all of the Mn2–Mn2 pairs at 3.13 Å and in none at 3.55 Å. The spins form alternating (102) layers, 2.9 Å apart. The pairs that S bridges at over 140° are Mn–S–Mn at 4.55 Å (140°), all opposed. The moments within atomic spheres, whose radii are about 0.4 of each atom's shortest bond and so grow with it, are Mn1 ±3.99, Mn2 ±3.92 μB. Sm's 4f moment is left out, since its 4f electrons are held in the core.", "This is the lowest state found from 16 collinear starts. On one structure from earlier in the search, far from the final one, rougher runs with fewer k-points give the states these energies in meV per Mn, by the share of pairs that are opposed: this order (half of Mn2–Mn2 at 3.33 Å and all of Mn1–Mn2 at 4.55 Å), −104; half of Mn2–Mn2 at 3.33 Å and none of Mn1–Mn2 at 4.55 Å, −77; all of Mn2–Mn2 at 3.33 Å and half of Mn1–Mn2 at 4.55 Å, −75; parallel, 0. With each relaxed and with the full k-points, this state lies 86 meV per Mn below parallel spins. The list leaves out further states, from −42 up. In the list, the state at 0 is a metal.", "Band gap (vdW-DF3-opt2): 0.67 eV, indirect. The least direct gap is 0.84 eV. That is in the zone of the magnetic cell, which is twice as large as the crystal's primitive cell and folds its bands."]}, "run_times": {"this_calculation": ["The learned potential PET-OMat, first guess at the structure, which DFT may not use (21 atoms): 16 s on 4 vCPUs (AMD EPYC).", "VASP, vdW-DF3-opt2 single point, 23 runs (spin-polarised): from 3.4 min (21 atoms, 81 k-points, light settings) to 56 min (42 atoms, 40 k-points, light settings) on 32 vCPUs, summing to 6.0 h.", "The learned potential PET-OMat, finite-difference Hessian to precondition DFT's relaxation, 3 runs: from 9 s (21 atoms) to 14 s (42 atoms) on 4 vCPUs, summing to 33 s.", "VASP, vdW-DF3-opt2 relaxation, 3 runs (spin-polarised): from 12 min (21 atoms, 24 k-points, 5 steps) to 82 min (42 atoms, 12 k-points, 7 steps) on 32 vCPUs, summing to 1.8 h.", "VASP, vdW-DF3-opt2 single point with band energies (42 atoms, 24 k-points, bands at 223 k-points, spin-polarised): 6.8 h on 32 vCPUs (AMD EPYC).", "Together these used 469 vCPU-hours."]}}